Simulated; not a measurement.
{"formula": "MgGaCrS4", "space_group": "Imma", "property": "magnetocrystalline anisotropy and orbital moments", "method": {"name": "r²SCAN with spin–orbit coupling, in the projected form, by second variation, without the spins' canting", "program": "dft", "known_error": "On insulators with first-row d³ or high-spin d⁵ ions in our tests, it missed the measured anisotropy by up to 0.35 meV per magnetic atom. On eight of those in the DFT code, second variation missed by up to 0.13 meV, which was half of that crystal's measured value, and gave the wrong sign for one with a tiny anisotropy. r²SCAN has no unique form for spins that can tilt. On 60 random magnets with small cells, in the DFT code but with older PAW data and coarser k-meshes, the spin–orbit part in its multicollinear form, which we trust less, differed from the projected form's by a median of 21%, and had the other sign for 6."}, "notes": ["The anisotropy is for 0 K, and includes the dipolar energy. We haven't tested the orbital moments against measurements.", "An element's sites are numbered as they come in the structure.", "The remaining notes are on the crystal's structure and ground state.", "r²SCAN can choose the wrong magnetic order, or give one to a crystal that really has none."], "caution": "Some of these results are doubtful; see the notes after them.", "values": {"anisotropy_constant_MJ_per_m3": 0.017, "anisotropy_energy_meV_per_magnetic_atom": 0.014, "easy_axis": "b", "hard_axis": "a", "direction_is_clear_of_the_known_error": false, "orbital_moments_μB": {"spins along b": {"Cr": -0.017}, "spins along c": {"Cr": -0.017}}}, "structure": {"cell": {"a": 7.219, "b": 7.23, "c": 10.283}, "sites": [["Mg", "4e", 0, 0.25, 0.6262], ["Ga", "4c", 0.25, 0.25, 0.25], ["Cr", "4a", 0, 0, 0], ["S", "8h", 0, 0.0209, 0.2353], ["S", "8i", 0.2248, 0.25, 0.0103]], "relaxed_in": "r²SCAN", "starting_structure": "a calculated one from the Alexandria database"}, "ground_state": {"method": "r²SCAN", "program": "dft", "energy_above_hull_meV_per_atom": 60, "magnetic_order": "antiferromagnetic"}, "notes_on_the_results": {"notes": ["In the calculated order, spins are parallel out to 3.62 Å, and opposed in all of the Cr–Cr pairs at 6.28 Å and in none at 7.22 Å. The real crystal's pattern can be another.", "Spin–orbit coupling is added to the collinear state by second variation. In r²SCAN the spin moments within atomic spheres are Cr ±2.75, S2 ±0.05 μB. Without spin–orbit coupling, and on a rough k-mesh, the gap is about 1.6 eV.", "The easiest direction comes out as b. Spins along c cost 0.0139 meV per magnetic atom more, and along a, the hardest, 0.0249. The barrier between the first two is K = 0.0166 MJ/m³. K is less than semilocal functionals usually miss by in an insulator, so which direction is easier isn't settled.", "In meV per magnetic atom, the energy along c less that along b is made of −0.028 from spin–orbit coupling in second variation and +0.041 from the dipolar fields between the atoms (without a sample's shape). Half the change in each element's spin–orbit energy is Mg +0.000, Ga +0.002, Cr −0.024, S −0.006. That splits what two elements cause together equally between them, and would add up to the first part if second order were exact.", "Orbital moments are means over a site's atoms, projected on orthogonalised (Löwdin) atomic orbitals, in second variation, and positive where parallel to the atom's spin.", "The dipolar part is summed over the spin density of the run without spin–orbit coupling. It leaves out each atom's field on itself, taking an atom to be all the points that lie nearest to it.", "In its projected form, r²SCAN sees the spin density only along the direction that is being tested, so a tilt of the spins away from that direction has no exchange field. Symmetry lets the spins cant when they lie along some of these directions. The projected form leaves out the energy of that canting, which can exceed the whole anisotropy, and reverse its sign. Second variation in the multicollinear form, which includes canting but can also give an ion a false anisotropy, above all one of spin ½, would make the whole energy along c less that along b +0.0162 meV per magnetic atom, in place of +0.0139.", "The finest k-mesh has 192 points, with a smearing of 0.05 eV. The directions are compared by their free energies at that smearing. The PAW data and the cutoff, of 528 eV, are the defaults of the DFT code.", "The remaining notes are on the crystal's structure and ground state.", "Without a U, the gap in r²SCAN of a compound with moments on an open d shell can be several times too narrow."]}, "run_times": {"this_property": ["r²SCAN single point (28 atoms, 24 k-points, spin-polarised): 36 s on 8 vCPUs (Intel Xeon).", "NumPy and SciPy, dipolar sum over the spin density: 17 s on 8 vCPUs (Intel Xeon).", "r²SCAN single point with force-theorem magnetic anisotropy, continued from the converged state, 3 runs (28 atoms, 24 k-points, spin-polarised): from 82 s to 4.5 min (192-point k-mesh for the non-self-consistent bands) on 8 vCPUs (Intel Xeon), summing to 8.8 min.", "Together these used 78 vCPU-minutes."]}}